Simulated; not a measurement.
{"formula": "MnNb3O6", "space_group": "C2/m", "property": "effective masses", "method": {"name": "r²SCAN+U without spin–orbit coupling or phonons, as the bare bands' conductivity masses, averaged over each edge's carriers at 300 K", "program": "The DFT code and BoltzTraP2 26.3.1", "known_error": "We have no test on magnets, whose masses depend strongly on the functional and the U."}, "notes": ["A carrier's mass is the harmonic mean over directions.", "The distance to the next band is the least at one k-point, among the states within 0.1 eV of the edge.", "The moments are held in their order, which a real crystal may have lost at 300 K. Another order, even of nearly the same energy, can halve or double a heavy mass.", "These masses can depend strongly on the U, and with the same U two codes differed by a quarter in one of our tests. Real carriers in such a crystal may hop as small polarons, which are left out.", "The remaining notes are on the crystal's structure and ground state.", "In our tests on oxides of divalent Mn or Ni, the gap in r²SCAN with a U was mostly too narrow, by up to 1.8 eV.", "r²SCAN+U can choose the wrong magnetic order, or give one to a crystal that really has none."], "caution": "Some of these results are doubtful; see the notes after them.", "values": {"electron_mass_mₑ": 2.4, "electron_masses_by_direction_mₑ": {"at 16° from a": 1.2, "along b": 3.7, "at 16° from the normal to the ab plane": 6.6}, "electron_density_of_states_mass_mₑ": 3.3, "effective_density_of_conduction_states_at_300_K_per_cm3": 1.5e+20, "distance_to_the_next_conduction_band_of_its_spin_eV": 0.03, "hole_mass_mₑ": 2.8, "hole_masses_by_direction_mₑ": {"at 3° from a": 1.4, "along b": 4.1, "at 3° from the normal to the ab plane": 9.7}, "hole_density_of_states_mass_mₑ": 4.5, "effective_density_of_valence_states_at_300_K_per_cm3": 2.4e+20, "distance_to_the_next_valence_band_of_its_spin_eV": 0.06}, "structure": {"cell": {"a": 9.661, "b": 10.153, "c": 6.562, "beta": 132.7}, "sites": [["Mn", "4i", 0.0187, 0, 0.2667], ["Nb", "4i", 0.4994, 0, 0.1965], ["Nb", "8j", 0.2219, 0.276, 0.2205], ["O", "4g", 0, 0.1497, 0], ["O", "4h", 0, 0.1464, 0.5], ["O", "8j", 0.1922, 0.3639, 0.9158], ["O", "8j", 0.198, 0.3663, 0.4728]], "relaxed_in": "r²SCAN+U (U = 1.7 eV on Mn)", "starting_structure": "a measured one from the Crystallography Open Database"}, "ground_state": {"method": "r²SCAN+U", "program": "dft", "energy_above_hull_meV_per_atom": 21, "magnetic_order": "antiferromagnetic"}, "notes_on_the_results": {"notes": ["The gap of these bands, 0.10 eV, is well under HSE06's, 0.38, but HSE06 can overstate the gaps of such compounds, so either may be the nearer.", "The real crystal may be a metal, without these band edges.", "The magnetic cell is twice as large as the crystal's primitive cell. That folds the bands, so the next band can be the same one, brought from another wavevector.", "The remaining notes are on the crystal's structure and ground state.", "The crystal's relaxation began in space group Immm with 20 atoms in the primitive cell, and didn't keep that symmetry."]}, "run_times": {"this_property": ["r²SCAN+U single point with band energies, 6 runs (40 atoms, 192 k-points, spin-polarised): from 33 s (bands at 1 k-point) to 4.8 min (bands at 269 k-points) on 16 vCPUs (AMD EPYC), summing to 17 min.", "BoltzTraP2, band interpolation and Boltzmann transport (40 atoms, 18 bands, 537 irreducible k-points): 5 s on 4 vCPUs (AMD EPYC).", "Together these used 4.6 vCPU-hours."]}}